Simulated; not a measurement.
{"series": "Ions by the loss of Me from MoOₙMeCl, in the gas", "what_changes": "the number of O ligands, n", "about": "These values are gathered from the members' own records, and the series may have further members that aren't given here. A pair of members is compared in the methods that have both. The methods disagree on it if two put it in opposite orders, each by more than any stated margin, and it's otherwise too close to tell if one is within that margin. Signs are counted likewise. A percentage is null where the mean size is within the margin. Agreement between methods doesn't show that they're right.", "quantities": [{"quantity": "the threshold at 0 K of dissociative attachment, with the electron on what is lost, in eV", "methods_and_checks": ["A threshold is the least energy that an electron has to bring for the parts at rest, with no barrier or resonance calculated, and a negative one means that the step gives out energy. Single points in PySCF, in a triple-zeta basis with diffuse functions (quadruple zeta for CCSD(T)), on ωB97X-D3(BJ) structures, with a shared spin–orbit shift and, unless the value is vertical, zero-point energy. A member may never have been made. Each ion has the lowest form that any start reached. Other isomers weren't searched for, and may lie lower. Thresholds of attachment aren't checked against measurements."], "members": [{"member": "e⁻ + MoMeCl → MoCl + CH3⁻", "ωB97M-V": 2.27, "PBE0-D3(BJ)": 2.37, "r²SCAN-D4": 2.35, "B2GP-PLYP-D3(BJ)": 2.37, "CCSD(T)": 2.26}, {"member": "e⁻ + Mo(O)MeCl → MoOCl + CH3⁻", "ωB97M-V": 2.76, "PBE0-D3(BJ)": 2.84, "r²SCAN-D4": 2.79, "B2GP-PLYP-D3(BJ)": 2.85, "CCSD(T)": 2.71}, {"member": "e⁻ + MoO2MeCl → MoO2Cl + CH3⁻", "ωB97M-V": 2.87, "PBE0-D3(BJ)": 3.02, "r²SCAN-D4": 3.03, "B2GP-PLYP-D3(BJ)": 3.09, "CCSD(T)": 2.92}], "agreement": {"margin": 0.05, "all methods": {"on_each_member's_sign": {"agree": 3, "disagree": 0}, "on_each_pair's_order": {"agree": 3, "disagree": 0}}, "PBE0-D3(BJ) against ωB97M-V": {"on_each_member's_sign": {"agree": 3, "disagree": 0}, "on_each_pair's_order": {"agree": 3, "disagree": 0}, "mean_difference": 0.11, "mean_absolute_difference_as_percent_of_the_mean_size": 4.2, "mean_absolute_difference_in_changes_between_members_as_percent_of_their_mean_size": 11.7}, "r²SCAN-D4 against ωB97M-V": {"on_each_member's_sign": {"agree": 3, "disagree": 0}, "on_each_pair's_order": {"agree": 3, "disagree": 0}, "mean_difference": 0.09, "mean_absolute_difference_as_percent_of_the_mean_size": 3.4, "mean_absolute_difference_in_changes_between_members_as_percent_of_their_mean_size": 21.7}, "B2GP-PLYP-D3(BJ) against ωB97M-V": {"on_each_member's_sign": {"agree": 3, "disagree": 0}, "on_each_pair's_order": {"agree": 3, "disagree": 0}, "mean_difference": 0.137, "mean_absolute_difference_as_percent_of_the_mean_size": 5.2, "mean_absolute_difference_in_changes_between_members_as_percent_of_their_mean_size": 21.7}, "CCSD(T) against ωB97M-V": {"on_each_member's_sign": {"agree": 3, "disagree": 0}, "on_each_pair's_order": {"agree": 3, "disagree": 0}, "mean_difference": -0.00333, "mean_absolute_difference_as_percent_of_the_mean_size": 1.4, "mean_absolute_difference_in_changes_between_members_as_percent_of_their_mean_size": 16.7}}}, {"quantity": "the threshold at 0 K of dissociative ionisation, in eV", "methods_and_checks": ["A threshold is the least energy that an electron has to bring for the parts at rest, with no barrier or resonance calculated, and a negative one means that the step gives out energy. Single points in PySCF, in a triple-zeta basis with diffuse functions (quadruple zeta for CCSD(T)), on ωB97X-D3(BJ) structures, with a shared spin–orbit shift and, unless the value is vertical, zero-point energy. A member may never have been made. Each ion has the lowest form that any start reached. Other isomers weren't searched for, and may lie lower. The check that follows covers only the members that are marked as within it. On 16 measured thresholds of dissociative ionisation (of halomethanes, three hydrides and three carbonyls), ωB97M-V is off by a mean of 0.25 eV (2.1%), which passes the limit of 3% that was set beforehand, as do its trends."], "members": [{"member": "e⁻ + MoMeCl → MoCl⁺ + CH3 + 2 e⁻", "ωB97M-V": 10.32, "PBE0-D3(BJ)": 10.43, "r²SCAN-D4": 10.53, "B2GP-PLYP-D3(BJ)": 10.36, "CCSD(T)": 10.45}, {"member": "e⁻ + Mo(O)MeCl → MoOCl⁺ + CH3 + 2 e⁻", "ωB97M-V": 11.07, "PBE0-D3(BJ)": 11.09, "r²SCAN-D4": 11.03, "B2GP-PLYP-D3(BJ)": 11.01, "CCSD(T)": 11.11}, {"member": "e⁻ + MoO2MeCl → MoO2Cl⁺ + CH3 + 2 e⁻", "ωB97M-V": 12.36, "PBE0-D3(BJ)": 12.3, "r²SCAN-D4": 12.13, "B2GP-PLYP-D3(BJ)": 12.11, "CCSD(T)": 12.26}], "agreement": {"margin": 0.05, "all methods": {"on_each_member's_sign": {"agree": 3, "disagree": 0}, "on_each_pair's_order": {"agree": 3, "disagree": 0}}, "PBE0-D3(BJ) against ωB97M-V": {"on_each_member's_sign": {"agree": 3, "disagree": 0}, "on_each_pair's_order": {"agree": 3, "disagree": 0}, "mean_difference": 0.0233, "mean_absolute_difference_as_percent_of_the_mean_size": 0.6, "mean_absolute_difference_in_changes_between_members_as_percent_of_their_mean_size": 8.3}, "r²SCAN-D4 against ωB97M-V": {"on_each_member's_sign": {"agree": 3, "disagree": 0}, "on_each_pair's_order": {"agree": 3, "disagree": 0}, "mean_difference": -0.02, "mean_absolute_difference_as_percent_of_the_mean_size": 1.4, "mean_absolute_difference_in_changes_between_members_as_percent_of_their_mean_size": 21.6}, "B2GP-PLYP-D3(BJ) against ωB97M-V": {"on_each_member's_sign": {"agree": 3, "disagree": 0}, "on_each_pair's_order": {"agree": 3, "disagree": 0}, "mean_difference": -0.09, "mean_absolute_difference_as_percent_of_the_mean_size": 1.0, "mean_absolute_difference_in_changes_between_members_as_percent_of_their_mean_size": 14.2}, "CCSD(T) against ωB97M-V": {"on_each_member's_sign": {"agree": 3, "disagree": 0}, "on_each_pair's_order": {"agree": 3, "disagree": 0}, "mean_difference": 0.0233, "mean_absolute_difference_as_percent_of_the_mean_size": 0.8, "mean_absolute_difference_in_changes_between_members_as_percent_of_their_mean_size": 11.3}}}, {"quantity": "the threshold at 0 K of dissociative attachment, with the electron on what remains, in eV", "methods_and_checks": ["A threshold is the least energy that an electron has to bring for the parts at rest, with no barrier or resonance calculated, and a negative one means that the step gives out energy. Single points in PySCF, in a triple-zeta basis with diffuse functions (quadruple zeta for CCSD(T)), on ωB97X-D3(BJ) structures, with a shared spin–orbit shift and, unless the value is vertical, zero-point energy. A member may never have been made. Each ion has the lowest form that any start reached. Other isomers weren't searched for, and may lie lower. Thresholds of attachment aren't checked against measurements."], "members": [{"member": "e⁻ + MoMeCl → MoCl⁻ + CH3", "note": "The quintet of MoCl⁻ lies too close to its septet to be sure of its spin.", "ωB97M-V": 1.2, "PBE0-D3(BJ)": 1.16, "r²SCAN-D4": 1.05, "B2GP-PLYP-D3(BJ)": 1.25, "CCSD(T)": 1.08}, {"member": "e⁻ + Mo(O)MeCl → MoOCl⁻ + CH3", "note": "The methods disagree on the spin of MoOCl⁻: the quintet is lower in PBE0-D3(BJ) and r²SCAN-D4, by up to 0.12 eV. The relaxed MoOCl⁻ is taken as the triplet in every method.", "ωB97M-V": 1.29, "PBE0-D3(BJ)": 1.47, "r²SCAN-D4": 1.4, "B2GP-PLYP-D3(BJ)": 1.35, "CCSD(T)": 1.25}, {"member": "e⁻ + MoO2MeCl → MoO2Cl⁻ + CH3", "note": "The singlet of MoO2Cl⁻ lies too close to its triplet to be sure of its spin.", "ωB97M-V": 0.35, "PBE0-D3(BJ)": 0.47, "r²SCAN-D4": 0.58, "B2GP-PLYP-D3(BJ)": 0.76, "CCSD(T)": 0.57}], "agreement": {"margin": 0.05, "all methods": {"on_each_member's_sign": {"agree": 3, "disagree": 0}, "on_each_pair's_order": {"agree": 3, "disagree": 0}}, "PBE0-D3(BJ) against ωB97M-V": {"on_each_member's_sign": {"agree": 3, "disagree": 0}, "on_each_pair's_order": {"agree": 3, "disagree": 0}, "mean_difference": 0.0867, "mean_absolute_difference_as_percent_of_the_mean_size": 12.0, "mean_absolute_difference_in_changes_between_members_as_percent_of_their_mean_size": 23.4}, "r²SCAN-D4 against ωB97M-V": {"on_each_member's_sign": {"agree": 3, "disagree": 0}, "on_each_pair's_order": {"agree": 3, "disagree": 0}, "mean_difference": 0.0633, "mean_absolute_difference_as_percent_of_the_mean_size": 17.3, "mean_absolute_difference_in_changes_between_members_as_percent_of_their_mean_size": 40.4}, "B2GP-PLYP-D3(BJ) against ωB97M-V": {"on_each_member's_sign": {"agree": 3, "disagree": 0}, "on_each_pair's_order": {"agree": 3, "disagree": 0}, "mean_difference": 0.173, "mean_absolute_difference_as_percent_of_the_mean_size": 18.3, "mean_absolute_difference_in_changes_between_members_as_percent_of_their_mean_size": 38.3}, "CCSD(T) against ωB97M-V": {"on_each_member's_sign": {"agree": 3, "disagree": 0}, "on_each_pair's_order": {"agree": 3, "disagree": 0}, "mean_difference": 0.02, "mean_absolute_difference_as_percent_of_the_mean_size": 13.4, "mean_absolute_difference_in_changes_between_members_as_percent_of_their_mean_size": 36.2}}}]}